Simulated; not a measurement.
{"material": "amorphous SiO₂/largely crystalline HfO₂ with an oxide layer of 50% Dy and 50% Ta", "family": "dipole layers between amorphous silica and largely crystalline hafnia", "design": {"dopant": "Ta", "codopant": "Dy", "share": 50}, "added_cations_1e14_per_cm2": {"Dy": 3.63, "Ta": 3.63}, "method": "Learned potentials made this structure. NEP89 quenched the two films, and PET-MAD relaxed them, and then, with every mass set to 25 u, melted the middle of the stack at 5000 K, held it at 3200 K for 4.5 ps, cooled it to 1400 K in 9 ps and then to 100 K, and relaxed it. r²SCAN in our DFT code at 500 eV (PAW, Γ point, dipole correction) then relaxed it for up to 12 steps, towards 0.12 eV/Å. Atoms tagged 0 stayed where the potentials put them, and those tagged 2 moved as one body. The undoped stacks' and crystalline oxides' values were calculated beforehand in our DFT code, with the same PAW files. A threshold shift is the vacuum step of a blank, which is the same stack with a layer of HfO₂, less this stack's. The learned potential is poor for open 4f shells, so it melted Y in place of Dy, and only the DFT relaxation tells the two apart. There Dy is trivalent, with its 4f electrons held in the core, so their levels are left out of the gap.", "check_against_measurements": "This method missed its check: for six elements, differences between mean shifts were 0.32 V off, where 0.25 was allowed and predicting no change gives 0.44. That supports a large change's direction, and not its size. The other quantities are unchecked. Measured with Dy alone, in other stacks: about −0.25 V from a 1 nm cap, of which an unknown share reached the interface (Van Elshocht et al., Journal of Vacuum Science and Technology B 27, 209, 2009).", "limits": "There is no silicon channel, gate metal or fixed charge, and the layer was put at the interface by hand. The potentials have no explicit long-range electrostatics. PET-MAD's energies favour large dipoles more than r²SCAN's do, so it probably exaggerates differences between layers. The slab's free faces can set its gap. The melt's height is fixed by an assumed volume for each oxide, which the added thickness mostly repeats.", "note": "This is one small glass. Its step scatters from glass to glass by 0.6 to 1.2 V, depending on the layer, so only the mean of many is a prediction. A state's shares are as our DFT code divides it among the atoms, and another division would give other shares.", "caution": "Some of these results are doubtful; see the notes after them.", "zero_of_the_shifts": "The blank only adds HfO₂ to HfO₂, which should shift nothing, yet its vacuum step lies 0.26 ± 0.05 V from that of the stack with no layer, for an unknown cause. So the zero of these shifts is unsure by about that much, and those from the blank were mostly more negative than the measured ones. This layer's mean shift is negative from the blank and positive from the stack with no layer, so the calculation doesn't show which way it moves a threshold.", "threshold_shift_of_all_cells_V": {"mean": -0.116, "standard_error": 0.074, "cells": 128, "mean_from_the_stack_with_no_layer": 0.149}, "r2SCAN": {"vacuum_step_hafnia_less_silica_eV": -0.909, "slab_gap_eV": 4.185, "highest_filled_state_shares": {"Si": 0.0, "O": 0.94, "Hf": 0.02, "Dy": 0.03, "Ta": 0.0}, "lowest_empty_state_shares": {"Si": 0.0, "O": 0.39, "Hf": 0.1, "Dy": 0.05, "Ta": 0.46}, "threshold_shift_V": -1.112, "largest_force_left_eV_per_angstrom": 0.118, "dopants": {"Dy": {"effective_coordination_number": 5.12, "oxygen_bond_angstrom": 2.236, "share_of_its_oxygens_on_Si": 0.26, "share_of_its_oxygens_on_Hf": 0.58}, "Ta": {"effective_coordination_number": 4.87, "oxygen_bond_angstrom": 1.931, "share_of_its_oxygens_on_Si": 0.21, "share_of_its_oxygens_on_Hf": 0.53}}, "Si_O_Si_bridges": 44, "oxygens_on_one_Si": 8, "O_O_bonds": 0}, "structure_from_the_learned_potentials": {"cell_angstrom": [10.5, 10.5, 29.0], "elements": "Si O O Si O O Si O O O O O O O O O O O Si Si O Si O O O O Si Si O O Si O O Si Si O Si O Si Si O O O O Si Si O O O O O O O Si Si O O O Si Si Si O O Si O O O Si O O O Si O Hf Hf O Hf O O O Hf O O Hf O O O O O O Hf Hf Hf O O O O Hf O Hf Hf O O Hf Hf O O Hf O Hf Hf O Hf O Hf O Hf O O O O O Hf O O Hf O O O Hf O O O O O O O O O O O Hf O Hf Dy O O Dy O O O O Ta O O Ta O O O O Dy Dy O Ta O O O Ta", "tags": "110110010111001001101111011001000100010100000111100100100011011010001010111222122112212221121211222211121221122221121111221122121121211221221112111111111111111111111111", "positions_angstrom": [[2.848, 2.296, 11.897], [3.651, 6.727, 9.518], [6.627, 9.704, 5.192], [9.559, 2.173, 11.694], [10.093, 6.328, 11.735], [6.718, 4.893, 7.386], [4.509, 2.993, 8.099], [5.907, 2.855, 8.891], [7.6, 8.615, 7.484], [9.733, 3.155, 12.962], [4.932, 5.49, 11.589], [6.526, 9.069, 9.829], [5.556, 5.339, 5.049], [1.045, 4.351, 5.71], [4.091, 9.872, 9.693], [8.348, 3.036, 8.049], [1.243, 9.675, 5.323], [7.162, 4.613, 10.103], [0.944, 6.371, 10.854], [0.204, 8.68, 6.099], [4.61, 8.093, 11.511], [5.234, 9.368, 10.721], [1.027, 9.103, 12.642], [0.78, 7.644, 9.876], [4.457, 6.346, 7.168], [4.461, 2.494, 12.057], [3.892, 6.707, 11.104], [7.862, 9.688, 6.269], [9.864, 2.401, 6.012], [1.027, 5.021, 9.954], [4.021, 10.445, 8.209], [7.293, 3.114, 5.601], [2.915, 6.08, 5.076], [0.978, 3.428, 9.664], [3.371, 5.82, 8.231], [4.822, 3.277, 6.52], [7.117, 3.914, 8.63], [10.305, 0.784, 12.088], [1.555, 5.878, 5.965], [6.559, 5.0, 11.576], [3.652, 4.265, 8.648], [3.831, 10.454, 5.088], [1.917, 5.953, 7.546], [3.85, 1.557, 8.298], [6.113, 4.17, 6.047], [1.14, 10.376, 11.718], [8.285, 7.195, 9.89], [8.625, 8.484, 12.308], [5.644, 0.047, 11.747], [1.891, 1.73, 5.941], [5.171, 9.845, 7.227], [2.476, 0.742, 12.071], [8.015, 0.734, 6.757], [0.844, 2.901, 6.446], [8.649, 7.111, 11.523], [9.223, 9.119, 5.591], [2.683, 10.059, 7.373], [0.941, 3.118, 8.059], [0.232, 9.061, 9.302], [7.884, 8.586, 9.118], [2.395, 0.167, 5.886], [2.399, 6.406, 11.72], [7.491, 6.148, 12.166], [8.362, 2.306, 6.578], [1.108, 10.175, 10.085], [4.749, 7.971, 5.169], [0.517, 7.113, 5.708], [4.431, 6.442, 5.554], [9.169, 9.511, 9.497], [0.293, 8.938, 7.706], [10.14, 2.793, 10.321], [5.069, 9.499, 5.628], [9.1, 10.11, 16.05], [5.781, 2.146, 19.815], [5.743, 8.961, 19.593], [3.615, 9.126, 22.132], [4.733, 7.378, 22.421], [6.098, 0.375, 23.893], [2.426, 4.676, 15.425], [3.614, 5.631, 22.132], [4.73, 0.376, 22.418], [1.942, 2.403, 16.477], [4.932, 6.413, 14.71], [7.396, 9.12, 23.521], [3.615, 2.128, 22.13], [9.999, 7.447, 20.289], [8.866, 5.624, 22.132], [6.142, 2.12, 21.934], [8.54, 0.37, 23.943], [9.984, 1.887, 17.853], [6.02, 7.238, 16.091], [2.148, 9.125, 23.525], [0.632, 5.718, 19.663], [3.291, 3.878, 23.944], [1.676, 0.263, 18.23], [5.039, 3.955, 20.377], [8.54, 3.869, 23.942], [4.73, 3.879, 22.418], [8.545, 7.372, 23.949], [7.393, 2.12, 23.519], [9.282, 5.98, 16.211], [7.368, 4.961, 15.786], [2.277, 3.2, 13.14], [2.145, 2.127, 23.52], [3.182, 3.803, 17.075], [0.849, 3.877, 23.894], [8.867, 9.12, 22.132], [8.741, 8.013, 18.684], [4.832, 3.736, 15.747], [9.984, 7.372, 22.424], [9.98, 3.872, 22.419], [0.896, 9.115, 21.941], [7.396, 5.621, 23.521], [10.26, 0.31, 20.338], [3.458, 7.007, 18.445], [3.297, 7.379, 23.951], [9.553, 2.069, 19.706], [7.211, 4.397, 18.648], [4.924, 2.727, 18.044], [2.871, 7.902, 16.769], [6.144, 9.118, 21.937], [6.103, 7.372, 23.895], [1.156, 9.294, 19.708], [5.265, 8.08, 17.799], [6.099, 3.875, 23.893], [2.145, 5.627, 23.524], [3.305, 9.155, 19.021], [0.892, 2.12, 21.936], [10.014, 4.279, 15.444], [1.058, 3.197, 14.802], [6.143, 5.622, 21.936], [7.845, 7.146, 17.1], [0.893, 5.621, 21.939], [10.148, 3.944, 20.235], [10.334, 9.168, 18.191], [3.291, 0.378, 23.943], [8.865, 2.119, 22.129], [1.891, 7.312, 19.714], [0.854, 7.371, 23.9], [0.85, 0.377, 23.894], [7.644, 1.84, 19.522], [6.098, 5.636, 19.786], [4.701, 7.174, 20.215], [9.981, 0.371, 22.419], [6.844, 0.033, 16.411], [7.204, 7.354, 19.881], [6.575, 8.829, 15.237], [4.104, 4.72, 13.93], [4.571, 0.097, 16.696], [10.037, 6.2, 18.063], [2.246, 2.794, 10.476], [5.077, 0.337, 20.231], [6.315, 3.822, 17.038], [10.299, 1.632, 15.132], [7.954, 1.824, 11.45], [0.132, 0.501, 16.706], [6.573, 3.788, 12.686], [4.967, 5.505, 17.89], [7.293, 2.338, 16.504], [6.795, 1.4, 14.017], [8.305, 3.113, 14.599], [9.82, 9.076, 13.959], [7.344, 9.595, 18.534], [2.989, 9.778, 17.104], [9.914, 7.247, 14.994], [1.587, 10.112, 15.781], [2.288, 5.095, 18.445], [6.271, 1.728, 12.318]]}, "structure_after_r2SCAN": {"cell_angstrom": [10.5, 10.5, 29.0], "elements": "Si O O Si O O Si O O O O O O O O O O O Si Si O Si O O O O Si Si O O Si O O Si Si O Si O Si Si O O O O Si Si O O O O O O O Si Si O O O Si Si Si O O Si O O O Si O O O Si O Hf Hf O Hf O O O Hf O O Hf O O O O O O Hf Hf Hf O O O O Hf O Hf Hf O O Hf Hf O O Hf O Hf Hf O Hf O Hf O Hf O O O O O Hf O O Hf O O O Hf O O O O O O O O O O O Hf O Hf Dy O O Dy O O O O Ta O O Ta O O O O Dy Dy O Ta O O O Ta", "tags": "110110010111001001101111011001000100010100000111100100100011011010001010111222122112212221121211222211121221122221121111221122121121211221221112111111111111111111111111", "positions_angstrom": [[2.684, 2.275, 11.854], [3.571, 6.769, 9.497], [6.627, 9.704, 5.192], [9.424, 2.182, 11.628], [10.017, 6.337, 11.732], [6.718, 4.893, 7.386], [4.509, 2.993, 8.099], [5.902, 2.859, 8.909], [7.6, 8.615, 7.484], [9.547, 3.25, 12.827], [4.875, 5.496, 11.461], [6.473, 9.015, 9.809], [5.556, 5.339, 5.049], [1.045, 4.351, 5.71], [4.026, 9.813, 9.66], [8.348, 3.036, 8.049], [1.243, 9.675, 5.323], [7.159, 4.665, 10.062], [0.866, 6.362, 10.848], [0.204, 8.68, 6.099], [4.55, 8.095, 11.507], [5.177, 9.336, 10.683], [0.884, 9.081, 12.548], [0.738, 7.632, 9.869], [4.457, 6.346, 7.168], [4.276, 2.57, 12.012], [3.842, 6.727, 11.071], [7.862, 9.688, 6.269], [9.864, 2.401, 6.012], [0.95, 5.0, 9.972], [4.021, 10.445, 8.209], [7.293, 3.114, 5.601], [2.915, 6.08, 5.076], [0.892, 3.411, 9.65], [3.371, 5.82, 8.231], [4.822, 3.277, 6.52], [7.117, 3.914, 8.63], [10.232, 0.826, 12.058], [1.555, 5.878, 5.965], [6.492, 5.039, 11.509], [3.652, 4.265, 8.648], [3.831, 10.454, 5.088], [1.917, 5.953, 7.546], [3.85, 1.557, 8.298], [6.113, 4.17, 6.047], [1.052, 10.377, 11.675], [8.258, 7.161, 9.844], [8.504, 8.551, 12.162], [5.52, 0.073, 11.641], [1.891, 1.73, 5.941], [5.171, 9.845, 7.227], [2.395, 0.711, 12.054], [8.015, 0.734, 6.757], [0.844, 2.901, 6.446], [8.579, 7.129, 11.489], [9.223, 9.119, 5.591], [2.683, 10.059, 7.373], [0.941, 3.118, 8.059], [0.19, 9.052, 9.295], [7.851, 8.566, 9.113], [2.395, 0.167, 5.886], [2.353, 6.362, 11.71], [7.406, 6.184, 12.142], [8.362, 2.306, 6.578], [1.052, 10.19, 10.046], [4.749, 7.971, 5.169], [0.517, 7.113, 5.708], [4.431, 6.442, 5.554], [9.129, 9.498, 9.486], [0.293, 8.938, 7.706], [10.035, 2.775, 10.254], [5.069, 9.499, 5.628], [8.374, 10.306, 15.728], [4.99, 2.372, 19.441], [4.941, 9.207, 19.2], [2.8, 9.377, 21.747], [3.917, 7.629, 22.036], [5.282, 0.626, 23.508], [1.83, 4.915, 15.086], [2.798, 5.882, 21.748], [3.915, 0.628, 22.033], [1.423, 2.638, 16.211], [4.376, 6.638, 14.285], [6.58, 9.371, 23.137], [2.8, 2.38, 21.746], [9.215, 7.722, 19.907], [8.05, 5.875, 21.748], [5.326, 2.372, 21.55], [7.725, 0.622, 23.559], [9.268, 2.143, 17.544], [5.302, 7.603, 15.675], [1.332, 9.376, 23.141], [-0.133, 5.96, 19.305], [2.476, 4.13, 23.56], [0.914, 0.462, 17.916], [4.238, 4.187, 19.991], [7.724, 4.12, 23.558], [3.914, 4.131, 22.034], [7.729, 7.624, 23.565], [6.577, 2.371, 23.134], [8.655, 6.19, 15.852], [6.844, 5.072, 15.424], [1.957, 3.178, 12.996], [1.329, 2.378, 23.136], [2.584, 4.102, 16.783], [0.033, 4.128, 23.51], [8.051, 9.371, 21.747], [7.929, 8.218, 18.282], [4.237, 3.994, 15.406], [9.169, 7.623, 22.039], [9.165, 4.123, 22.034], [0.08, 9.367, 21.557], [6.58, 5.872, 23.137], [9.443, 0.552, 19.962], [2.671, 7.241, 18.067], [2.481, 7.63, 23.567], [8.759, 2.333, 19.373], [6.483, 4.733, 18.293], [4.257, 2.967, 17.657], [2.127, 8.156, 16.39], [5.328, 9.37, 21.553], [5.288, 7.624, 23.51], [0.34, 9.51, 19.37], [4.503, 8.268, 17.426], [5.283, 4.126, 23.508], [1.329, 5.879, 23.14], [2.585, 9.386, 18.638], [0.076, 2.372, 21.552], [9.519, 4.506, 15.2], [0.534, 3.363, 14.532], [5.327, 5.874, 21.552], [7.144, 7.431, 16.584], [0.077, 5.872, 21.554], [9.351, 4.21, 19.866], [9.533, 9.413, 17.843], [2.475, 0.63, 23.558], [8.049, 2.371, 21.744], [1.106, 7.575, 19.339], [0.038, 7.623, 23.515], [0.034, 0.628, 23.509], [6.856, 2.104, 19.134], [5.275, 5.874, 19.41], [3.899, 7.424, 19.837], [9.165, 0.622, 22.035], [6.154, 0.318, 16.066], [6.408, 7.586, 19.469], [5.711, 9.201, 14.819], [3.481, 4.924, 13.628], [3.851, 0.346, 16.389], [9.235, 6.437, 17.737], [2.157, 2.726, 10.393], [4.274, 0.578, 19.853], [5.712, 4.06, 16.662], [9.678, 1.852, 14.942], [7.844, 1.784, 11.398], [-0.636, 0.671, 16.491], [6.509, 3.782, 12.534], [4.134, 5.707, 17.56], [6.675, 2.556, 16.229], [6.474, 1.44, 13.885], [7.896, 3.246, 14.423], [9.633, 9.303, 13.819], [6.559, 9.825, 18.148], [2.268, 10.022, 16.764], [9.476, 7.456, 14.764], [0.797, 10.315, 15.461], [1.502, 5.351, 18.104], [6.083, 1.773, 12.173]]}, "notes_on_the_results": {"known_limit": "Where our DFT code holds a lanthanide's 4f shell in the core, it uses pslibrary's PAW files with an added f projector. That projector was set by agreement with VASP, so a repeat in VASP isn't wholly independent. "}, "run_times": ["melt and quench of 2 cells with the learned potential PET-MAD, 64 runs (168 atoms): 2,017 to 6,355 s each on 4 vCPUs (AMD EPYC, Intel Xeon).", "r²SCAN relaxation in our DFT code, 128 runs (168 atoms): 111 to 1,017 s each on 16 vCPUs (AMD EPYC, Intel Xeon).", "HSE06 single point in our DFT code, 4 runs (168 atoms): 610 to 1,222 s each on 16 vCPUs (AMD EPYC, Intel Xeon)."]}